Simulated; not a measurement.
{"formula": "K3LiIrO4", "space_group": "C2/c", "property": "band gap", "method": {"name": "HSE06, without phonons or spin–orbit coupling", "program": "dft", "known_error": "In our one test on a magnet of a 4d or 5d metal HSE06's gap was about 2 eV wider than the measured one, and in 44 magnetic insulators of 3d metals it missed by 0.7 eV on average."}, "notes": ["Whether the gap is direct is judged in the zone of the magnetic cell, which is twice as large as the crystal's primitive cell and folds its bands.", "Excitations within a partly filled d shell can absorb light far below this gap.", "Spin–orbit coupling, which is left out, may change this gap.", "The remaining notes are on the crystal's structure and ground state.", "The magnetic orders were compared without spin–orbit coupling, which is strong on Ir, and can change which is lowest.", "r²SCAN can choose the wrong magnetic order, or give one to a crystal that really has none."], "caution": "The crystal's structure or ground state is in some doubt; see the notes after the results.", "values": {"band_gap_eV": 2.56, "gap_type": "indirect, but nearly direct", "least_direct_gap_eV": 2.57, "band_gap_with_spin_orbit_eV": null}, "structure": {"cell": {"a": 10.671, "b": 9.657, "c": 5.876, "beta": 104.23}, "sites": [["K", "4e", 0, 0.0953, 0.25], ["K", "8f", 0.1545, 0.4111, 0.4751], ["Li", "4e", 0, 0.7691, 0.25], ["Ir", "4c", 0.25, 0.25, 0], ["O", "8f", 0.0886, 0.3237, 0.0296], ["O", "8f", 0.1575, 0.1381, 0.7436]], "relaxed_in": "r²SCAN", "starting_structure": "a calculated one from the Materials Project"}, "ground_state": {"method": "r²SCAN", "program": "dft", "energy_above_hull_meV_per_atom": 0, "band_gap_eV": 1.21, "band_gap_with_spin_orbit_eV": 1.08, "magnetic_order": "antiferromagnetic"}, "notes_on_the_results": {"notes": ["HSE06 with spin–orbit coupling isn't set up here for magnets. The change that the coupling makes in r²SCAN would leave a gap of 2.43 eV, but what it does to this partly filled shell there needn't hold in HSE06.", "The remaining notes are on the crystal's structure and ground state.", "The ground state's band edges weren't searched for again with spin–orbit coupling, so its gap with that may be too wide."]}, "run_times": {"this_property": ["HSE06 single point with band energies (36 atoms, 16 k-points, bands at 6 k-points, spin-polarised): 60 s on 32 vCPUs (AMD EPYC)."]}}